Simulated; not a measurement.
{"formula": "CuI", "space_group": "F-43m", "property": "a calculation that gave no result", "of": "the paramagnet's gap, local moments and mass enhancement, from its d electrons' repulsion", "method": {"name": "DFT+DMFT, starting from the crystal as relaxed in r²SCAN+rVV10", "program": "Quantum ESPRESSO 7.5", "settings": {"double_counting": "following", "kelvin": 600, "anion_u": true}, "in_general": "Dynamical mean-field theory solves open d shells' density–density repulsion by quantum Monte Carlo, without magnetic order, spin–orbit coupling or correlations between atoms. It starts from DFT, with a fixed U lowering anions' p levels. U is from linear response (±0.5 eV), and J 70% of the atom's. Gaps are mostly within 1 eV of measurement (Fe₂O₃'s is nearly doubled), γ within about threefold. Some Mott insulators stay metallic. Its bands are r²SCAN's, or PBEsol's if that loop fails, lets a d count run away or loses a high spin. In our tests its gaps on r²SCAN's and PBEsol's bands differed by up to about 0.8 eV, either way. On r²SCAN's its γ was lower in 9 of 10 metals, typically by 15%, and so further below measurement in 8. On r²SCAN's bands over a third of the high-spin oxides of Mn, Fe and Co didn't settle, and so got no values. On PBEsol's, the fluoride MnF₂'s gap is 2 to 4 eV too narrow. Quantum ESPRESSO gives the bands and U. TRIQS gives the orbitals and lattice sums, and w2dynamics the Monte Carlo, which TRIQS repeats. Our own scripts run the loop, fit the self-energy, and derive gaps, masses and γ."}, "notes": ["Its times may leave out other runs that it had begun."], "structure": {"cell": {"a": 5.981}, "sites": [["Cu", "4a", 0, 0, 0], ["I", "4c", 0.25, 0.25, 0.25]], "relaxed_in": "r²SCAN+rVV10", "starting_structure": "a measured one from the Crystallography Open Database"}, "notes_on_the_results": {"notes": ["In PBEsol without spin, the d shell of Cu has under 0.25 states in the nearest 1.5 eV of the filled bands or of the empty ones. That is this method's cut-off, so it finds no open shell to correlate."]}, "run_times": {"this_calculation": ["Quantum ESPRESSO, PBEsol ground state with its orbital projections (2 atoms): 11 s on 16 vCPUs (AMD EPYC)."]}}